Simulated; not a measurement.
{"material": "amorphous SiO₂/largely crystalline HfO₂ with an oxide layer of 50% In and 50% Nd", "family": "dipole layers between amorphous silica and largely crystalline hafnia", "design": {"dopant": "Nd", "codopant": "In", "share": 50}, "added_cations_1e14_per_cm2": {"In": 3.63, "Nd": 3.63}, "method": "Learned potentials made this structure. NEP89 quenched the two films, and PET-MAD relaxed them, and then, with every mass set to 25 u, melted the middle of the stack at 5000 K, held it at 3200 K for 4.5 ps, cooled it to 1400 K in 9 ps and then to 100 K, and relaxed it. r²SCAN in our DFT code at 500 eV (PAW, Γ point, dipole correction) then relaxed it for up to 12 steps, towards 0.12 eV/Å. Atoms tagged 0 stayed where the potentials put them, and those tagged 2 moved as one body. The undoped stacks' and crystalline oxides' values were calculated beforehand in our DFT code, with the same PAW files. A threshold shift is the vacuum step of a blank, which is the same stack with a layer of HfO₂, less this stack's. The learned potential is poor for open 4f shells, so it melted La in place of Nd, and only the DFT relaxation tells the two apart. There Nd is trivalent, with its 4f electrons held in the core, so their levels are left out of the gap.", "check_against_measurements": "This method missed its check: for six elements, differences between mean shifts were 0.32 V off, where 0.25 was allowed and predicting no change gives 0.44. That supports a large change's direction, and not its size. The other quantities are unchecked. No measured shift was compared for In. No measured shift was compared for Nd.", "limits": "There is no silicon channel, gate metal or fixed charge, and the layer was put at the interface by hand. The potentials have no explicit long-range electrostatics. PET-MAD's energies favour large dipoles more than r²SCAN's do, so it probably exaggerates differences between layers. The slab's free faces can set its gap. The melt's height is fixed by an assumed volume for each oxide, which the added thickness mostly repeats.", "note": "This is one small glass. Its step scatters from glass to glass by 0.6 to 1.2 V, depending on the layer, so only the mean of many is a prediction. A state's shares are as our DFT code divides it among the atoms, and another division would give other shares.", "caution": "Some of these results are doubtful; see the notes after them.", "zero_of_the_shifts": "The blank only adds HfO₂ to HfO₂, which should shift nothing, yet its vacuum step lies 0.26 ± 0.05 V from that of the stack with no layer, for an unknown cause. So the zero of these shifts is unsure by about that much, and those from the blank were mostly more negative than the measured ones.", "threshold_shift_of_all_cells_V": {"mean": -0.443, "standard_error": 0.072, "cells": 127, "mean_from_the_stack_with_no_layer": -0.181}, "r2SCAN": {"vacuum_step_hafnia_less_silica_eV": -1.942, "slab_gap_eV": 4.006, "highest_filled_state_shares": {"Si": 0.01, "O": 0.95, "Hf": 0.02, "Nd": 0.0, "In": 0.02}, "lowest_empty_state_shares": {"Si": 0.03, "O": 0.54, "Hf": 0.15, "Nd": 0.07, "In": 0.21}, "threshold_shift_V": -0.2, "largest_force_left_eV_per_angstrom": 0.292, "dopants": {"In": {"effective_coordination_number": 5.06, "oxygen_bond_angstrom": 2.135, "share_of_its_oxygens_on_Si": 0.57, "share_of_its_oxygens_on_Hf": 0.62}, "Nd": {"effective_coordination_number": 5.31, "oxygen_bond_angstrom": 2.404, "share_of_its_oxygens_on_Si": 0.78, "share_of_its_oxygens_on_Hf": 0.28}}, "Si_O_Si_bridges": 36, "oxygens_on_one_Si": 24, "O_O_bonds": 0}, "structure_from_the_learned_potentials": {"cell_angstrom": [10.5, 10.5, 29.0], "elements": "Si Si O O O Si O Si Si O O Si O O Si O O O O O O Si O O Si Si Si Si O O O Si O O O O Si O Si O O O O O Si O O O Si O O Si O Si O O Si O O O Si O Si O O O O O Si O Si O Hf O Hf O O O O O O O O O Hf Hf Hf Hf O O O O O O O Hf Hf Hf O O O O O Hf Hf O O O O Hf O Hf O O O Hf O Hf Hf O Hf O O Hf O O O O Hf Hf Hf O Hf O O O O O Hf O Hf O O O Nd Nd Nd O O O Nd O O In O O O O In In In O O O", "tags": "11010011101110000100101101000010011000100000001101111100010111110011101111111111112121212122211211222122222122221212212212121221212111212111122211111111111111111111", "positions_angstrom": [[5.607, 5.75, 13.697], [6.685, 8.898, 9.426], [6.332, 1.3, 5.04], [7.359, 4.45, 11.249], [5.314, 8.679, 8.247], [4.929, 1.329, 5.894], [8.525, 4.848, 15.079], [8.596, 4.043, 10.336], [2.177, 8.024, 14.792], [9.841, 3.925, 6.767], [6.927, 2.562, 15.406], [0.869, 0.132, 15.8], [3.628, 8.249, 15.427], [1.359, 10.039, 5.286], [8.41, 9.022, 7.234], [3.289, 8.158, 5.467], [5.456, 6.79, 6.263], [9.297, 2.635, 10.75], [3.045, 9.826, 7.48], [9.927, 9.384, 6.805], [4.134, 6.172, 10.052], [8.284, 3.799, 7.229], [1.128, 3.74, 11.246], [1.202, 9.279, 14.986], [10.483, 0.13, 5.932], [0.24, 6.714, 16.727], [7.74, 1.018, 5.814], [6.879, 6.454, 6.958], [4.402, 2.863, 5.974], [0.426, 1.409, 6.802], [0.764, 1.107, 11.064], [3.821, 6.833, 6.246], [3.861, 0.31, 5.203], [6.353, 4.279, 13.693], [5.09, 6.225, 12.264], [8.003, 7.577, 6.629], [0.567, 2.962, 7.193], [3.082, 6.84, 7.724], [0.426, 2.49, 10.39], [7.867, 2.301, 6.801], [8.279, 9.181, 8.826], [9.19, 0.723, 5.061], [6.716, 6.516, 8.577], [3.444, 5.372, 5.619], [4.472, 10.071, 8.253], [1.948, 3.514, 6.619], [2.147, 0.487, 16.75], [4.174, 10.492, 9.826], [2.856, 9.693, 5.849], [0.13, 5.145, 17.133], [4.569, 0.709, 15.622], [3.188, 5.722, 8.843], [6.194, 7.882, 10.617], [3.743, 0.575, 16.987], [8.104, 3.951, 8.82], [0.556, 2.949, 8.811], [3.469, 4.04, 6.569], [2.349, 8.233, 10.754], [7.447, 10.14, 6.596], [0.527, 1.241, 14.678], [7.726, 3.6, 14.394], [6.596, 10.318, 10.294], [1.273, 7.941, 11.934], [0.899, 6.346, 11.838], [3.98, 4.497, 8.074], [5.157, 0.792, 7.427], [1.701, 5.486, 9.401], [0.09, 8.933, 12.249], [5.216, 0.296, 11.122], [7.414, 4.981, 6.533], [0.764, 5.233, 10.688], [9.338, 7.455, 16.383], [9.498, 3.676, 18.401], [0.621, 7.675, 18.037], [7.99, 6.338, 19.885], [9.765, 5.291, 19.829], [6.236, 5.294, 20.047], [8.892, 2.806, 13.62], [6.2, 8.088, 16.549], [4.302, 4.456, 18.814], [5.997, 10.44, 19.958], [9.577, 7.881, 20.244], [2.516, 9.485, 23.952], [7.694, 2.465, 18.261], [2.514, 2.8, 22.426], [2.564, 3.602, 18.265], [6.013, 8.049, 22.432], [0.85, 6.691, 19.872], [4.264, 6.646, 21.946], [5.981, 2.489, 20.179], [9.515, 9.481, 23.956], [7.764, 9.168, 22.139], [2.513, 1.424, 23.898], [9.573, 2.72, 16.57], [5.272, 1.577, 12.01], [4.266, 0.135, 23.523], [0.829, 1.203, 19.908], [5.944, 8.805, 18.551], [2.514, 6.675, 23.901], [0.764, 9.168, 22.136], [0.767, 6.647, 21.945], [5.782, 4.883, 16.682], [0.764, 3.918, 22.133], [6.014, 2.801, 22.426], [7.765, 0.134, 23.524], [2.512, 4.233, 23.952], [7.762, 6.648, 21.945], [2.645, 2.547, 20.264], [4.263, 1.397, 21.942], [7.765, 5.384, 23.525], [0.767, 1.396, 21.94], [9.514, 2.8, 22.426], [9.397, 2.544, 20.241], [6.016, 4.229, 23.955], [2.585, 7.603, 20.379], [4.264, 5.384, 23.527], [7.766, 1.396, 21.941], [4.189, 6.243, 19.892], [0.765, 5.384, 23.524], [9.515, 6.671, 23.899], [7.682, 1.121, 19.778], [4.265, 3.919, 22.138], [7.929, 5.083, 18.131], [9.514, 8.05, 22.43], [0.801, 2.611, 18.47], [4.267, 9.171, 22.135], [9.514, 1.42, 23.894], [9.639, 0.029, 19.604], [2.515, 8.051, 22.429], [4.166, 0.971, 19.874], [0.765, 0.135, 23.522], [5.88, 7.77, 20.31], [6.215, 3.957, 18.563], [2.396, 0.038, 19.842], [6.014, 9.478, 23.96], [4.24, 5.468, 14.556], [9.515, 4.231, 23.953], [7.777, 7.756, 18.503], [4.174, 7.837, 11.392], [4.435, 7.285, 18.267], [9.356, 9.015, 18.273], [6.015, 1.419, 23.893], [7.765, 3.919, 22.136], [6.012, 6.67, 23.901], [0.303, 3.67, 15.015], [4.624, 3.118, 15.108], [5.922, 9.455, 14.521], [4.844, 9.519, 12.218], [1.368, 6.764, 15.519], [2.43, 7.825, 13.184], [9.679, 0.542, 12.654], [10.116, 10.322, 16.808], [9.706, 5.231, 10.291], [4.569, 6.625, 16.328], [7.635, 10.267, 17.948], [3.998, 1.949, 17.95], [2.139, 5.325, 19.264], [7.929, 10.416, 14.577], [8.281, 1.095, 16.254], [7.572, 6.344, 16.215], [6.173, 5.728, 10.319], [2.601, 3.658, 16.275], [4.354, 10.034, 18.049], [6.514, 6.9, 14.353]]}, "structure_after_r2SCAN": {"cell_angstrom": [10.5, 10.5, 29.0], "elements": "Si Si O O O Si O Si Si O O Si O O Si O O O O O O Si O O Si Si Si Si O O O Si O O O O Si O Si O O O O O Si O O O Si O O Si O Si O O Si O O O Si O Si O O O O O Si O Si O Hf O Hf O O O O O O O O O Hf Hf Hf Hf O O O O O O O Hf Hf Hf O O O O O Hf Hf O O O O Hf O Hf O O O Hf O Hf Hf O Hf O O Hf O O O O Hf Hf Hf O Hf O O O O O Hf O Hf O O O Nd Nd Nd O O O Nd O O In O O O O In In In O O O", "tags": "11010011101110000100101101000010011000100000001101111100010111110011101111111111112121212122211211222122222122221212212212121221212111212111122211111111111111111111", "positions_angstrom": [[6.18, 5.393, 13.576], [6.696, 8.882, 9.437], [6.332, 1.3, 5.04], [7.386, 4.286, 11.19], [5.314, 8.679, 8.247], [4.929, 1.329, 5.894], [9.207, 4.531, 14.971], [8.665, 3.927, 10.32], [2.872, 7.641, 14.682], [9.841, 3.925, 6.767], [7.45, 2.284, 15.339], [1.581, -0.215, 15.696], [4.398, 7.825, 15.106], [1.359, 10.039, 5.286], [8.41, 9.022, 7.234], [3.289, 8.158, 5.467], [5.456, 6.79, 6.263], [9.358, 2.519, 10.7], [3.045, 9.826, 7.48], [9.927, 9.384, 6.805], [4.205, 6.064, 10.075], [8.284, 3.799, 7.229], [1.218, 3.588, 11.229], [1.968, 8.918, 14.939], [10.483, 0.13, 5.932], [0.977, 6.311, 16.574], [7.74, 1.018, 5.814], [6.879, 6.454, 6.958], [4.402, 2.863, 5.974], [0.426, 1.409, 6.802], [0.888, 0.974, 10.926], [3.821, 6.833, 6.246], [3.861, 0.31, 5.203], [7.002, 3.95, 13.575], [5.441, 5.989, 12.263], [8.003, 7.577, 6.629], [0.567, 2.962, 7.193], [3.082, 6.84, 7.724], [0.476, 2.375, 10.349], [7.867, 2.301, 6.801], [8.279, 9.181, 8.826], [9.19, 0.723, 5.061], [6.716, 6.516, 8.577], [3.444, 5.372, 5.619], [4.472, 10.071, 8.253], [1.948, 3.514, 6.619], [2.879, 0.152, 16.618], [4.197, 10.55, 9.834], [2.856, 9.693, 5.849], [0.865, 4.735, 16.942], [5.248, 0.335, 15.375], [3.217, 5.722, 8.853], [6.308, 7.817, 10.62], [4.488, 0.248, 16.788], [8.104, 3.951, 8.82], [0.556, 2.949, 8.811], [3.469, 4.04, 6.569], [2.569, 8.072, 10.754], [7.447, 10.14, 6.596], [1.214, 0.875, 14.552], [8.329, 3.303, 14.374], [6.585, 10.288, 10.338], [1.566, 7.694, 11.96], [1.061, 6.153, 11.876], [3.98, 4.497, 8.074], [5.157, 0.792, 7.427], [1.742, 5.431, 9.408], [0.476, 8.696, 12.462], [5.197, 0.192, 11.172], [7.414, 4.981, 6.533], [0.845, 5.086, 10.7], [10.13, 7.102, 16.147], [10.249, 3.245, 18.284], [1.342, 7.257, 17.886], [8.706, 5.919, 19.689], [10.527, 4.871, 19.702], [6.934, 4.86, 19.828], [9.476, 2.451, 13.611], [6.885, 7.883, 16.336], [5.039, 4.124, 18.419], [6.732, 10.018, 19.808], [10.301, 7.456, 20.049], [3.283, 9.036, 23.763], [8.409, 2.022, 18.094], [3.281, 2.352, 22.237], [3.319, 3.179, 17.923], [6.781, 7.601, 22.243], [1.599, 6.228, 19.687], [5.031, 6.198, 21.757], [6.724, 2.078, 20.004], [10.283, 9.032, 23.768], [8.531, 8.72, 21.95], [3.281, 0.976, 23.71], [10.238, 2.31, 16.445], [5.202, 1.453, 12.168], [5.033, -0.313, 23.334], [1.619, 0.793, 19.712], [6.689, 8.435, 18.369], [3.282, 6.226, 23.712], [1.532, 8.72, 21.947], [1.534, 6.199, 21.756], [6.726, 4.857, 16.627], [1.531, 3.47, 21.944], [6.782, 2.353, 22.237], [8.533, -0.314, 23.336], [3.279, 3.785, 23.764], [8.53, 6.2, 21.756], [3.415, 2.146, 20.069], [5.03, 0.949, 21.753], [8.532, 4.936, 23.336], [1.534, 0.948, 21.752], [10.282, 2.352, 22.237], [10.151, 2.112, 20.07], [6.783, 3.781, 23.766], [3.338, 7.152, 20.202], [5.031, 4.936, 23.338], [8.533, 0.948, 21.753], [4.931, 5.826, 19.666], [1.532, 4.936, 23.335], [10.282, 6.223, 23.71], [8.413, 0.7, 19.621], [5.032, 3.47, 21.949], [8.733, 4.61, 18.049], [10.282, 7.602, 22.241], [1.571, 2.22, 18.285], [5.035, 8.722, 21.946], [10.282, 0.972, 23.706], [10.416, -0.381, 19.44], [3.283, 7.602, 22.24], [4.933, 0.595, 19.683], [1.533, -0.313, 23.333], [6.697, 7.334, 20.114], [6.962, 3.585, 18.288], [3.177, -0.368, 19.653], [6.781, 9.03, 23.771], [4.914, 4.948, 14.518], [10.282, 3.783, 23.764], [8.515, 7.297, 18.23], [4.366, 7.622, 11.486], [5.147, 6.968, 18.1], [10.104, 8.614, 18.12], [6.783, 0.97, 23.704], [8.532, 3.47, 21.947], [6.779, 6.221, 23.712], [0.93, 3.292, 14.919], [5.18, 2.47, 14.319], [6.532, 9.0, 14.362], [4.936, 9.403, 12.226], [2.171, 6.37, 15.446], [2.875, 7.404, 13.066], [10.204, 0.294, 12.764], [10.817, 9.959, 16.668], [9.771, 5.119, 10.366], [5.26, 6.244, 16.184], [8.372, 9.851, 17.837], [4.752, 1.589, 17.761], [2.879, 4.896, 19.011], [8.468, 10.145, 14.444], [8.849, 0.772, 16.156], [8.305, 6.128, 16.029], [6.258, 5.594, 10.235], [3.258, 3.076, 15.92], [5.133, 9.699, 17.823], [7.105, 6.575, 14.161]]}, "notes_on_the_results": {"known_limit": "Where our DFT code holds a lanthanide's 4f shell in the core, it uses pslibrary's PAW files with an added f projector. That projector was set by agreement with VASP, so a repeat in VASP isn't wholly independent. "}, "run_times": ["melt and quench of 2 cells with the learned potential PET-MAD, 64 runs (164 atoms): 2,757 to 4,960 s each on 4 vCPUs (AMD EPYC, Intel Xeon).", "r²SCAN relaxation in our DFT code, 127 runs (164 atoms): 118 to 1,465 s each on 16 vCPUs (AMD EPYC, Intel Xeon).", "HSE06 single point in our DFT code, 4 runs (164 atoms): 840 to 1,235 s each on 16 vCPUs (Intel Xeon)."]}